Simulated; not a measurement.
{"formula": "Ba3B2N4", "space_group": "P2_12_12_1", "property": "Bader charges", "method": {"name": "r²SCAN, with Bader's analysis of the density", "program": "our DFT code", "known_error": "In our tests on over 100 crystals, our DFT code's and VASP's mean charges of an element differed by 0.01 e in the median, and by about 0.3 e at most, in perchlorates, where our DFT code's match a calculation with all the electrons."}, "notes": ["Sites are numbered by element in the order of the structure's list, and are given only where an element's atoms differ by 0.05 e or more.", "A Bader charge is not an oxidation state: in a salt it's usually smaller, and in an alloy it also counts how the atoms share the space.", "Our own script averages the atoms' charges, and gives any maximum of the density on a bond between two like atoms of a non-metal or metalloid to those atoms.", "The remaining notes are on the crystal's structure and ground state.", "The gap in r²SCAN is typically 20 to 30% too narrow, by our tests."], "structure": {"cell": {"a": 4.261, "b": 11.063, "c": 14.795}, "sites": [["Ba", "4a", 0.0982, 0.1878, 0.386], ["Ba", "4a", 0.1488, 0.4628, 0.8296], ["Ba", "4a", 0.2263, 0.345, 0.093], ["B", "4a", 0.0952, 0.0002, 0.0209], ["B", "4a", 0.234, 0.1421, 0.7614], ["N", "4a", 0.0678, 0.3995, 0.4954], ["N", "4a", 0.0912, 0.2466, 0.7422], ["N", "4a", 0.148, 0.9662, 0.2839], ["N", "4a", 0.2142, 0.1112, 0.0367]], "relaxed_in": "r²SCAN", "starting_structure": "a measured one from the Crystallography Open Database"}, "values": {"mean_charges_e": {"Ba": 1.5, "B": 2.05, "N": -2.15}, "charges_of_unlike_sites_e": {"Ba1": 1.55, "Ba2": 1.48, "Ba3": 1.46}, "mean_basin_volumes_Å3": {"Ba": 26.3, "B": 3.5, "N": 22.1}}, "ground_state": {"method": "r²SCAN", "program": "our DFT code", "energy_above_hull_meV_per_atom": 0, "magnetic_order": "none"}, "run_times": {"this_property": ["Our DFT code, r²SCAN single point with Bader charges (36 atoms, 60 k-points): 26 s on 16 vCPUs (AMD EPYC)."]}}